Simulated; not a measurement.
{"material": "amorphous Hf₉₀Al₁₀ oxynitride with 45% N", "nominal_atomic_percent": {"Al": 3.86, "Hf": 34.72, "N": 27.64, "O": 33.78}, "how_its_cells_were_made": "The learned potential PET-MAD-S 1.6 cooled 6 melts of about 101 atoms (starting temperature 4300 to 4500 K) at 94 to 300 K/ps, with its pressure corrected to DFT's, to 45% of their starting temperature, and then to 300 K in a few ps. VASP, in r²SCAN+rVV10 without spin, then relaxed each glass's atoms and volume at 0 K. Springs kept the hot anions from pairing. So fast a quench leaves more disorder than a real glass has, and the composition may really crystallise or unmix.", "cell": "Number 1 of 6. One cell's values scatter about the glass's.", "atoms_in_the_cell": {"Al": 4, "Hf": 35, "N": 28, "O": 34}, "structure": {"method": "A learned potential's quench, last relaxed in r²SCAN+rVV10 by our DFT code.", "cubic_cell_side_angstrom": 10.978, "positions_angstrom": {"Al": [[1.18, 4.63, 7.95], [6.16, 10.8, 6.76], [2.91, 7.81, 0.25], [4.79, 6.75, 2.44]], "Hf": [[8.6, 8.99, 4.95], [10.86, 0.51, 3.73], [1.44, 5.11, 2.51], [10.95, 5.82, 10.38], [2.17, 10.11, 8.75], [6.1, 6.68, 7.12], [3.31, 2.3, 2.88], [7.02, 5.17, 4.32], [10.07, 9.36, 9.81], [1.71, 8.38, 3.1], [9.26, 6.1, 6.87], [2.93, 10.92, 5.3], [4.04, 1.53, 10.3], [3.72, 5.63, 5.14], [10.65, 1.16, 7.09], [5.42, 2.67, 5.23], [1.55, 0.0, 1.08], [5.39, 9.8, 9.49], [9.51, 3.21, 4.69], [3.1, 4.92, 10.82], [0.37, 9.21, 6.33], [5.86, 4.12, 8.6], [8.06, 5.26, 0.52], [1.91, 3.09, 5.86], [7.51, 8.84, 1.44], [7.64, 1.03, 9.99], [9.83, 2.83, 1.49], [4.84, 10.41, 1.71], [0.51, 2.28, 9.92], [8.95, 3.51, 8.56], [7.21, 1.61, 2.66], [3.01, 7.03, 7.91], [5.14, 8.65, 4.78], [9.69, 6.2, 3.1], [5.71, 7.02, 10.32]], "N": [[0.67, 6.71, 3.47], [0.22, 1.52, 0.96], [9.94, 10.53, 5.29], [7.85, 5.08, 2.47], [4.27, 6.51, 0.71], [5.68, 8.97, 0.38], [9.55, 4.05, 10.63], [5.73, 0.54, 10.8], [1.74, 9.27, 4.84], [9.67, 7.96, 6.24], [7.11, 2.68, 9.03], [9.24, 1.7, 3.21], [10.43, 5.13, 8.17], [9.09, 5.27, 4.98], [0.3, 2.1, 5.11], [9.7, 1.56, 9.1], [2.29, 5.16, 6.56], [3.55, 8.44, 9.52], [5.27, 2.06, 3.14], [4.28, 7.33, 6.22], [3.46, 1.98, 5.23], [3.44, 0.93, 1.2], [1.66, 6.42, 0.68], [10.67, 4.18, 2.81], [1.07, 2.76, 7.83], [5.37, 4.61, 6.1], [1.6, 0.03, 6.94], [7.54, 5.32, 7.83]], "O": [[6.91, 7.14, 5.31], [9.22, 2.7, 6.65], [1.97, 0.88, 9.99], [6.27, 8.1, 8.57], [0.94, 9.64, 10.47], [4.72, 5.99, 8.68], [6.83, 9.73, 5.51], [4.28, 10.12, 3.71], [3.98, 0.13, 8.81], [10.42, 10.18, 8.07], [1.52, 8.34, 7.78], [7.34, 3.13, 4.4], [0.39, 9.86, 2.38], [1.21, 4.0, 10.6], [7.89, 2.1, 0.87], [8.75, 8.18, 3.08], [1.99, 5.74, 9.13], [2.53, 4.16, 4.0], [2.94, 9.16, 1.44], [7.52, 7.19, 0.26], [6.89, 10.62, 2.4], [4.53, 10.12, 6.33], [5.93, 8.08, 2.87], [1.95, 0.75, 3.31], [9.82, 6.34, 1.04], [6.24, 1.48, 6.42], [8.53, 9.99, 10.97], [6.33, 5.02, 10.42], [4.13, 3.44, 9.65], [3.51, 7.27, 3.59], [3.03, 3.85, 1.5], [10.1, 7.49, 9.57], [6.88, 10.72, 8.39], [5.16, 5.38, 3.49]]}}, "density": {"method": "The volume that VASP's r²SCAN+rVV10 gave after the learned potential's quench.", "known_error": "It was 4% from the measured density (root mean square) in 45 oxide glasses and dense films.", "g_per_cm3": 9.15}, "thermal_conductivity": {"method": "Calculated by the harmonic theory of Allen and Feldman, in r²SCAN+rVV10 without spin, by our plane-wave PAW DFT code. That relaxed the cell's atoms again at its volume, to 0.003 eV/Å, and found its force constants by perturbation theory, at 500 eV and Γ. They were interpolated to 4×4×4 wavevectors, with the long-ranged forces of the Born charges. A mode's diffusivity sums its couplings to the others by the heat flux, and we gave that sum's delta function a Gaussian's standard deviation of 1.1 meV, which is four spacings of the lower half of the modes. The modes have Bose–Einstein statistics, and the structure is frozen at every temperature. Anharmonicity, the long free paths of sound waves, any electrons' heat and a film's interfaces are left out.", "known_error": "It usually reads low, and it failed its check on films. For about 55 bulk oxide glasses at room temperature, it gave a median 0.8 of the measured value, and 0.65 to 1.1 for eight in ten. About a quarter of those were measured as diffusivities, which we multiplied by our own heat capacities. For 19 oxide and nitride films the median was 0.8 too, but that range was 0.5 to 1.6, and it predicted the changes between one laboratory's films no better than assuming none. In–Zn and In–Ga–Zn oxides read 0.45 to 0.75, and no oxide of Hf or Zr could be checked. Other temperatures are nearly unchecked, and the cold values can be much lower still, as Si₃N₄'s was at 100 K.", "at_300_k_w_per_m_k": 0.744, "along_x_y_and_z_at_300_k_w_per_m_k": [0.72, 0.768, 0.745], "by_temperature_w_per_m_k": {"100 K": 0.38, "150 K": 0.509, "200 K": 0.611, "250 K": 0.687, "300 K": 0.744, "400 K": 0.817, "500 K": 0.858, "600 K": 0.883}}, "dielectric_response": {"method": "Perturbation theory in r²SCAN+rVV10 by our DFT code, on a shifted 2×2×2 mesh, with the ions' part from the harmonic modes at Γ. One soft mode can dominate that part in a cell.", "known_error": "These weren't themselves checked against measurements. In 356 oxide cells both constants were a median 2% above those of a method in VASP, whose static constant erred by about 25% against measured oxides. That one was 1.6 to 1.8 times too high for five of nine films with much La or Zr, and only 0.4 to 0.6 of the four highest measured constants, those of Nb₂O₅, SrTa₂O₆, LaLuO₃ and a bismuth borate.", "electronic_dielectric_constant": 5.49, "static_dielectric_constant": 20.9, "mean_born_charges_e": {"Al": 2.9, "Hf": 4.77, "N": -3.22, "O": -2.6}}, "notes_on_the_results": {"remarks": ["1 of the 6 melts showed Bragg peaks at first, and ended amorphous only when cooled again, faster."]}, "run_times": ["r²SCAN+rVV10 relaxation, perturbation theory with a field and Allen–Feldman sums in our DFT code (101 atoms): 1,344 s on 16 vCPUs (AMD EPYC)."]}